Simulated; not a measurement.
{"formula": "LuTa3O9", "space_group": "P2_1/m", "property": "elastic stiffness", "method": {"name": "r²SCAN, from the stresses under strains of about 1% with the atoms relaxed, at 0 K", "program": "dft", "known_error": "In our tests of r²SCAN on semiconductors and insulators without moments, the bulk modulus was typically 6% from the measured one (167 crystals), and the shear modulus 4%, mostly too high (57)."}, "notes": ["The constants are the independent ones, in Voigt's notation, with x along a and y in the plane of a and b.", "The first three moduli are a polycrystal's, as Hill's means of Reuss's and Voigt's bounds, and they give the sound speeds and the Debye temperature. The hydrostatic bulk modulus is a single crystal's, in the limit of zero pressure. The minimum conductivity is Cahill's estimate of what vibrations alone would carry in the same solid fully disordered, at high temperature, and isn't the crystal's.", "An elastically stable crystal can still have unstable vibrations.", "The values leave out spin–orbit coupling.", "The remaining notes are on the crystal's structure and ground state.", "In a wide-gap oxide of Ti, V, Nb, Ta, Mo or W, the gap in r²SCAN is typically 0 to 15% below the measured edge of absorption, by our tests."], "caution": "The crystal's structure or ground state is in some doubt; see the notes after the results.", "structure": {"cell": {"a": 5.192, "b": 7.406, "c": 8.219, "beta": 92.52}, "sites": [["Lu", "2e", 0.0325, 0.25, 0.4344], ["Ta", "2a", 0, 0, 0], ["Ta", "4f", 0.4715, 0.0079, 0.6968], ["O", "2e", 0.1049, 0.25, 0.9771], ["O", "2e", 0.3269, 0.25, 0.651], ["O", "2e", 0.4158, 0.25, 0.313], ["O", "4f", 0.1443, 0.5673, 0.7829], ["O", "4f", 0.2557, 0.5461, 0.4669], ["O", "4f", 0.3292, 0.5588, 0.1187]], "relaxed_in": "r²SCAN", "starting_structure": "a calculated one from the Materials Project"}, "values": {"bulk_modulus_GPa": 154, "shear_modulus_GPa": 92.3, "young_modulus_GPa": 231, "poisson_ratio": 0.25, "elastically_stable": true, "elastic_constants_GPa": {"C11": 266, "C12": 55.3, "C13": 124, "C22": 416, "C23": 34.2, "C33": 284, "C44": 58.7, "C55": 128, "C66": 65.8, "C15": -0.4, "C25": 14.5, "C35": -5.0, "C46": -5.8}, "density_g_per_cm3": 9.07, "hydrostatic_bulk_modulus_GPa": 154, "bulk_modulus_bounds_GPa": [154, 155], "shear_modulus_bounds_GPa": [84.0, 101], "universal_anisotropy_index": 0.99, "bulk_over_shear_modulus": 1.67, "young_moduli_along_x_y_z_GPa": [208, 402, 226], "linear_compressibilities_along_x_y_z_per_TPa": [2.29, 1.92, 2.29], "longitudinal_sound_speed_km_per_s": 5.53, "transverse_sound_speed_km_per_s": 3.19, "mean_sound_speed_km_per_s": 3.54, "debye_temperature_K": 459, "minimum_lattice_thermal_conductivity_W_per_m_K": 1.3}, "ground_state": {"method": "r²SCAN", "program": "dft", "energy_above_hull_meV_per_atom": 5, "magnetic_order": "none"}, "notes_on_the_results": {"notes": ["The remaining notes are on the crystal's structure and ground state.", "Learned potentials relaxed some other structures of this formula and put them higher, and DFT didn't calculate them, so one may still be lower."]}, "run_times": {"this_property": ["r²SCAN relaxation in a fixed cell for the elastic constants, 9 runs (26 atoms, 60 k-points): from 11 s (3 steps) to 41 s (6 steps) on 16 vCPUs (AMD EPYC), summing to 4.5 min."]}}